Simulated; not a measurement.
{"formula": "ThRu3Si2", "space_group": "P6/mmm", "property": "optical response and colour of a metal", "method": {"name": "r²SCAN", "program": "dft", "known_error": "In our tests on 21 metals, its reflectance near 633 nm missed the measured one by 4 percentage points in the median, but by 19 to 28 in copper, TiN and AuAl₂, and in an earlier test by 38 in VN."}, "notes": ["The spectrum is that of independent particles, without local fields or spin–orbit coupling. The free electrons' damping isn't calculated, but taken as 0.1 eV. The transitions between bands are smeared by 0.1 eV, and their lifetimes, which would smooth peaks and dips, are left out.", "A reflectance is a flat surface's at normal incidence, and the colour is that of its mirror reflection in daylight. They and ε are means over polarisations. The film is free-standing and has that mean ε, and the sunlight is AM1.5G. The sphere is far smaller than the wavelength, and a value for a range is a mean over photon energy. The dip is the lowest clear local minimum from 390 to 750 nm, and its place is only rough.", "The lowest plasmon is taken as the first energy at which ε₁ rises through zero with an ε₂ under 2, or under 5 if that zero is sharp. The strongest peak of energy loss can lie far higher. Over 8 eV ε₁ often grazes zero, so the plasmon can be many eV wide, and another zero could have counted. Its energy hasn't been tested against measurement."], "structure": {"cell": {"a": 5.635, "c": 3.57}, "sites": [["Th", "1a", 0, 0, 0], ["Ru", "3g", 0.5, 0, 0.5], ["Si", "2c", "1/3", "2/3", 0]], "relaxed_in": "r²SCAN", "starting_structure": "a calculated one from the Materials Project"}, "values": {"unscreened_plasma_energy_of_free_electrons_eV": 4.68, "least_unscreened_plasma_energy_over_polarisations_eV": 2.59, "polarisation_of_plasmon_and_onset": "along c", "lowest_plasmon_eV": 17.42, "interband_onset_eV": null, "reflectance_percent": {"450 nm": 46, "550 nm": 51, "633 nm": 55, "650 nm": 55}, "permittivity_at_633_nm": {"ε1": 7.5, "ε2": 15}, "dip_in_reflectance": {"wavelength_nm": 470, "reflectance_percent": 45}, "interband_ε2": {"0.5 eV": 57, "0.75 eV": 41, "1 eV": 31, "1.25 eV": 22, "1.5 eV": 16, "2 eV": 17, "3 eV": 15, "5 eV": 7.0}, "colour_CIELAB": {"L*": 77, "a*": 3, "b*": 6, "C*": 7}, "sunlight_absorbed_by_an_opaque_piece_percent": 41, "daylight_through_a_10_nm_film_percent": 24, "width_of_hyperbolic_range_eV": 0.0, "absorption_of_a_small_sphere_in_water_um2_per_um3": {"400 to 700 nm": 15, "700 to 1350 nm": 4.5}, "mean_interband_ε2_from_800_to_2500_nm": 32}, "ground_state": {"method": "r²SCAN", "program": "dft", "energy_above_hull_meV_per_atom": 56, "magnetic_order": "none"}, "notes_on_the_results": {"notes": ["The free electrons' plasma energy is 4.68 eV (2.6 across c and 7.2 along c). The plasmon is given for light polarised along c, where the crystal conducts best. That polarisation's ε₁ first rises through zero at 2.32 eV, but with an ε₂ of 5.6 that is too damped to count as a plasmon. The lowest zero that is sharp, or has little loss, is the plasmon at 17.42 eV.", "Up to 8 eV, the mean ε₂ of the transitions between bands has local peaks of 21 at 2.2 eV and 9.1 at 6.0 eV. For light polarised along c, the ε₂ of the transitions between bands is already over 1 at 0.3 eV, the lowest energy that is looked at, so no onset is given. A clear window, in which it stays under 1 just above the plasmon, is looked for only where the plasmon lies under 5 eV.", "At 633 nm, by axis, ε is 15 + 20i across c and −7.6 + 6.3i along c. Depending on the polarisation, it reflects 49% across c and 67% along c, a contrast of 18 points.", "Between 0.5 and 5 eV, a small sphere of it in water absorbs with its most prominent peak at 2.21 eV, where its cross-section for each volume is 19 μm² per μm³ and ε is −2.4 + 5.7i for the polarisation that absorbs most. By 5 eV that cross-section has risen further, to 52. The sphere's plasmon needs ε₁ near −3.5 and a small ε₂.", "From 5.95 eV to 7.94 eV, ε₁ is negative for one polarisation and positive for another, and that is the widest of several such stretches. But to count as hyperbolic it has to be larger in size than ε₂ in both, and no such range is 0.05 eV wide. Within that stretch it comes nearest at 7.12 eV, where ε is 3.7 + 7.3i across c and −3.3 + 6.5i along c."]}, "run_times": {"this_property": ["r²SCAN single point with independent-particle optics (6 atoms, 768 k-points, 57 empty bands): 17 min on 4 vCPUs (AMD EPYC)."]}}